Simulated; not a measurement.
{"formula": "LaSi3N5", "space_group": "P2_12_12_1", "property": "surface energy and band edges", "of": {"face": "(1 0 0)", "termination": "La (out of La2Si6), with N (out of 3 N) at 0.82 Å, N at 1.48 Å, 2 N (out of 3 N) at 1.61 Å, N at 2.24 Å, LaSi6 (out of La2Si6) at 2.42 Å and N at 2.61 Å beneath it as cut"}, "method": {"name": "r²SCAN on a slab, with HSE06 for the band edges that are marked so", "program": "dft", "known_error": "In our tests on ten faces, ionisation energies were on average 0.4 eV off in HSE06 and 0.8 in r²SCAN, and up to 1.1 and 1.7 too low (MgO), and seven faces' affinities 0.3 and 0.4 eV off on average, and up to 0.9 and 1.2; the surface energy is untested."}, "notes": ["The band edges are the crystal's own, and leave out the face's states in the gap.", "The cut isn't flat, but goes round some atoms.", "The cut breaks 20.3 La–N (2.69 to 3.13 Å) and 6.8 Si–N (1.70 to 1.77 Å) bonds per nm², for the two new faces together.", "The slab is bare and stoichiometric. A learned potential (PET-OMat) chose its cut and starting positions, from which r²SCAN relaxed it, with its middle held. A reconstruction may have been missed.", "The remaining notes are on the crystal's structure and ground state.", "The gap in r²SCAN is typically 20 to 30% too narrow, by our tests."], "caution": "Some of these results are doubtful; see the notes after them.", "values": {"surface_energy_J_per_m2": 2.13, "ionisation_energy_eV": 4.48, "electron_affinity_eV": 0.78, "ionisation_energy_hse06_eV": 4.95, "electron_affinity_hse06_eV": 0.24, "gap_at_face_eV": 2.72, "filled_surface_states_above_valence_top_eV": 0.22, "empty_surface_states_below_conduction_bottom_eV": 0.76, "tensile_surface_stress_averaged_over_directions_N_per_m": 0.7, "outer_atoms_move_out_from_slab_middle_A": {"La": -0.55}}, "structure": {"cell": {"a": 4.813, "b": 7.849, "c": 11.308}, "sites": [["La", "4a", 0.0033, 0.0592, 0.1686], ["Si", "4a", 0.0092, 0.1624, 0.8404], ["Si", "4a", 0.0194, 0.2935, 0.5834], ["Si", "4a", 0.0184, 0.4676, 0.0414], ["N", "4a", 0.0387, 0.3421, 0.9218], ["N", "4a", 0.158, 0.2071, 0.7068], ["N", "4a", 0.1673, 0.3896, 0.1667], ["N", "4a", 0.1793, 0.9826, 0.9081], ["N", "4a", 0.1963, 0.6517, 0.9924]], "relaxed_in": "r²SCAN", "starting_structure": "a calculated one from the Materials Project", "slab": {"atoms": 180, "thickness_A": 24.1, "surface_cell": {"a": 7.85, "b": 11.31, "gamma": 90.0}}}, "ground_state": {"method": "r²SCAN", "program": "dft", "energy_above_hull_meV_per_atom": 0, "magnetic_order": "none"}, "notes_on_the_results": {"notes": ["Relaxing forms new Si–N bonds of 1.80 Å in place of severed ones.", "It moves N atoms by up to 1.1 Å, so the values are of a face that has rearranged, and may no longer end as it was cut."]}, "run_times": {"this_property": ["The learned potential PET-OMat, first guess at the structure, which DFT may not use (36 atoms): 13 s on 4 vCPUs (AMD EPYC).", "The learned potential PET-OMat, screening and relaxations of candidate slabs, 5 runs: from 1.9 min (at most 128 atoms, 1 face) to 15 min (at most 200 atoms, 5 faces) on 16 vCPUs, summing to 34 min.", "r²SCAN single point, 2 runs (cell with vacuum): 5 s (180 atoms, 6 k-points) and 7 s (216 atoms, 4 k-points) on one H100 GPU.", "r²SCAN single point, 8 runs: from 18 s (36 atoms, 30 k-points) to 2.3 min (108 atoms, 6 k-points, cell with vacuum) on 4 vCPUs, summing to 6.7 min.", "r²SCAN single point, 9 runs: from 23 s (72 atoms, 6 k-points, cell with vacuum) to 12 min (216 atoms, 25 k-points, cell with vacuum) on 16 vCPUs, summing to 19 min.", "r²SCAN relaxation in a fixed cell (36 atoms, 12 k-points, cell with vacuum, 7 steps): 3.3 min on 4 vCPUs (AMD EPYC 7R43).", "r²SCAN relaxation in a fixed cell, 7 runs (cell with vacuum): from 34 s (108 atoms, 8 k-points, 6 steps) to 2.2 min (180 atoms, 6 k-points, 8 steps) on 16 vCPUs, summing to 8.2 min.", "r²SCAN single point with band energies, 4 runs (cell with vacuum): from 37 s (72 atoms, 15 k-points, bands at 22 k-points) to 5.9 min (180 atoms, 6 k-points, bands at 14 k-points) on 16 vCPUs, summing to 12 min.", "r²SCAN single point with band energies, 2 runs (36 atoms, bands at 1 k-point): 15 s (30 k-points) and 22 s (18 k-points) on 4 vCPUs (Intel Xeon 6975P-C).", "HSE06 single point with band energies (36 atoms, 18 k-points, bands at 4 k-points): 55 s on 16 vCPUs (Intel Xeon).", "HSE06 single point, 4 runs (cell with vacuum): from 70 s (36 atoms, 6 k-points) to 6.0 min (108 atoms, 4 k-points) on 16 vCPUs (Intel Xeon), summing to 14 min.", "Together these used 24 vCPU-hours and 12 s of an H100.", "These runs were for 5 cuts of its faces together."]}}